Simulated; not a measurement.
{"formula": "NiMn2SnO6", "space_group": "P1", "property": "piezoelectric response", "method": {"name": "r²SCAN+U (U = 2.4 eV on Ni and 1.7 eV on Mn), from the Berry phases and stresses of strained cells, the Born charges and the vibrations at Γ, at 0 K, with those charges from Berry phases, and with the electronic permittivity in HSE06, in its magnetic order", "program": "dft", "known_error": "In our tests of r²SCAN on three crystals like wurtzite, d₃₃ was 2 to 20% from the measured one, and a soft crystal's coefficients, or those whose electrons' and atoms' parts largely cancel, can be much further off; none of those tests was on a magnet."}, "notes": ["Perturbation theory here doesn't take r²SCAN with spin, so the electronic permittivity, on which k² and g rest in part, is HSE06's. In our tests HSE06's electronic permittivity was 5% below the measured one in MnO, and 7 to 25% below PBEsol+U's in four oxides.", "The coefficients are the independent ones of one domain, in Voigt's notation, with x along a and y in the plane of a and b. e is for a held strain, and d for a free crystal. Both change sign in the inverted crystal.", "The values leave out spin–orbit coupling.", "The remaining notes are on the crystal's structure and ground state.", "In our tests on oxides, the gap in r²SCAN with a U missed measured ones by 0.5 eV on average, and was about as often too wide as too narrow.", "r²SCAN+U can choose the wrong magnetic order, or give one to a crystal that really has none."], "structure": {"cell": {"a": 5.125, "b": 5.17, "c": 5.452, "alpha": 64.54, "beta": 62.16, "gamma": 60.52}, "sites": [["Ni", "1a", 0, 0, 0], ["Mn", "1a", 0.2953, 0.2949, 0.1045], ["Mn", "1a", 0.7938, 0.7975, 0.6083], ["Sn", "1a", 0.4953, 0.5005, 0.4967], ["O", "1a", 0.0957, 0.3987, 0.8289], ["O", "1a", 0.176, 0.8916, 0.3312], ["O", "1a", 0.4187, 0.7098, 0.7952], ["O", "1a", 0.5737, 0.2081, 0.2957], ["O", "1a", 0.6876, 0.0957, 0.8051], ["O", "1a", 0.9026, 0.5869, 0.3128]], "relaxed_in": "r²SCAN+U (U = 2.4 eV on Ni and 1.7 eV on Mn)", "starting_structure": "a calculated one from the Alexandria database"}, "values": {"largest_longitudinal_e_C_per_m2": 0.39, "largest_longitudinal_d_pC_per_N": 3.1, "largest_shear_d_pC_per_N": 5.8, "size_of_hydrostatic_d_pC_per_N": 1.1, "largest_longitudinal_g_mV_m_per_N": 30.0, "largest_thickness_coupling_k2_percent": 0.5, "largest_shear_thickness_coupling_k2_percent": 2.1, "largest_clamped_film_e31f_C_per_m2": 0.55, "largest_harvesting_figure_GPa": 3.1, "e_C_per_m2": {"e11": -0.03, "e12": -0.13, "e13": 0.02, "e14": 0.17, "e15": -0.01, "e16": -0.15, "e21": 0.15, "e22": -0.06, "e23": 0.16, "e24": -0.19, "e25": -0.09, "e26": -0.29, "e31": -0.43, "e32": 0.01, "e33": 0.14, "e34": 0.14, "e35": 0.0, "e36": -0.05}, "d_pC_per_N": {"d11": -0.1, "d12": -0.6, "d13": 0.2, "d14": 2.7, "d15": 0.1, "d16": -2.6, "d21": 0.9, "d22": -1.1, "d23": 1.0, "d24": -3.3, "d25": -0.7, "d26": -4.4, "d31": -2.3, "d32": 0.7, "d33": 1.0, "d34": 2.7, "d35": 0.0, "d36": -0.8}}, "ground_state": {"method": "r²SCAN+U", "program": "dft", "energy_above_hull_meV_per_atom": 69, "magnetic_order": "ferrimagnetic"}, "notes_on_the_results": {"notes": ["Elastic constants, with the atoms free and no field: C₁₁ = 305, C₁₂ = 149, C₁₃ = 120, C₂₂ = 288, C₂₃ = 126, C₃₃ = 270, C₄₄ = 63.4, C₅₅ = 95.1 and C₆₆ = 63.6 GPa, among others.", "The longitudinal e is largest in size along (x, y, z) = (0.59, 0.78, 0.18), at −0.39 C/m². Of that, −0.16 comes from the electrons with the atoms held, and −0.23 from the atoms' shifts, to which the vibration at 631 cm⁻¹ (97% O, by kinetic energy) gives −0.16.", "A plate's most nearly longitudinal thickness vibration has a coupling k² of up to 0.5%, with the plate's normal along (x, y, z) = (0.55, 0.82, 0.14). Along it, the static permittivity with the cell held is 11.5, and the stiffness against stretching is 289 GPa. A shear thickness vibration's k² is up to 2.1%, with the normal along (x, y, z) = (−0.09, 0.99, −0.09). Its motion is along (x, y, z) = (0.78, 0.11, 0.61), with an e of 0.35 C/m² in size and a stiffness at zero field of 62.9 GPa. The static permittivity along that normal is 10.5.", "In a film that its substrate holds in the plane, the transverse coefficient e₃₁,f, which is the charge on its faces for a stretch in the plane, is up to 0.55 C/m² in size, with the film's normal along (x, y, z) = (0.45, 0.88, −0.15). With that normal, e₃₁,f is +0.55 C/m² for a stretch along (x, y, z) = (0.89, −0.46, 0.00), against +0.23 for one across that. Of the +0.55, +0.16 comes from the electrons with the atoms held, and +0.39 from the atoms' shifts. The harvesting figure e₃₁,f²/ε is up to 3.1 GPa, with the normal along (x, y, z) = (0.44, 0.89, −0.14), where the film's relative permittivity is 11.3.", "In size, the largest longitudinal d is 3.1 pC/N, along (x, y, z) = (0.55, 0.82, 0.12). The largest voltage coefficient g of a plate with electrodes on its faces, which is d over the free crystal's permittivity, both along its normal, is 30.0 mV m/N, along (x, y, z) = (0.51, 0.85, 0.11). The largest shear coefficient of any cut is 5.8 pC/N in size, with the field along (x, y, z) = (−0.07, 0.99, −0.15), and the shear in a plane that contains the field. The hydrostatic coefficient, which is the polarisation that an equal pressure on all sides gives, is 1.1 pC/N in size.", "For comparison, the crystal was relaxed again and calculated wholly in PBEsol, with a U of 3.9 eV on Mn and 6.2 eV on Ni. Its volume there is 0.3% larger. Its gap on the k-mesh is then 0.36 eV. That gives a largest longitudinal e of 0.38 C/m² and d of 3.2 pC/N. That relaxation, and any run in PBEsol with phonons or Berry phases, count in this record's times, but not in its values."]}, "run_times": {"this_property": ["r²SCAN+U finite-difference Γ-point phonons with their ground state (10 atoms, 392 k-points, spin-polarised): 27 min on 16 vCPUs (Intel Xeon).", "r²SCAN+U single point with Berry-phase polarisation, 74 runs (10 atoms, spin-polarised): from 16 s (392 k-points) to 1.9 min (9×9×9 k-mesh) on 16 vCPUs, summing to 57 min.", "HSE06 single point (10 atoms, 100 k-points, spin-polarised): 5.6 min on 16 vCPUs (Intel Xeon).", "HSE06 DFPT permittivity and Born charges with their ground state (10 atoms, 100 k-points, further k-points of its own for the field's response, spin-polarised): 12 min on 32 vCPUs (Intel Xeon).", "PBEsol+U single point, 4 runs (10 atoms, spin-polarised): from 15 s (48 k-points, light settings) to 37 s (100 k-points) on 4 vCPUs (Intel Xeon), summing to 95 s.", "PBEsol+U single point, 2 runs (10 atoms, spin-polarised): 32 s (392 k-points) and 33 s (384 k-points) on 16 vCPUs (Intel Xeon).", "PBEsol+U search for the lowest filling of the orbitals, 2 runs (10 atoms, 3×3×3 k-mesh, spin-polarised, light settings): 15 to 21 s each on 4 vCPUs (Intel Xeon).", "PBEsol+U relaxation (10 atoms, 180 k-points, spin-polarised, 6 steps): 33 s on 16 vCPUs (Intel Xeon).", "PBEsol+U single point with band energies, 3 runs (10 atoms, 392 k-points, spin-polarised): from 24 s (bands at 45 k-points) to 53 s (bands at 586 k-points) on 16 vCPUs (Intel Xeon), summing to 1.9 min.", "PBEsol+U DFPT Γ-point phonons, permittivity and Born charges with their ground state (10 atoms, 392 k-points, 576-point k-mesh for the density and further k-points of its own for the field's response, spin-polarised): 18 min on 16 vCPUs (Intel Xeon).", "PBEsol+U single point with Berry-phase polarisation, 13 runs (10 atoms, 9×9×9 k-mesh, spin-polarised): 35 to 74 s each on 16 vCPUs (Intel Xeon), summing to 12 min.", "Together these used 39 vCPU-hours."]}}